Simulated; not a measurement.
{"formula": "CoPdP", "space_group": "P4/nmm", "property": "relaxed structure and formation energy", "method": {"name": "r²SCAN", "program": "dft", "known_error": "On compounds other than oxides and halides in our tests, it missed measured formation enthalpies by 0.06 eV per atom and volumes by 1.6% on average. Its competing phases and elements may have used one too. Put on one zero, their energies agreed within 0.13 meV per atom in nine of ten, but about one magnetic run in fifty ended in another state."}, "notes": ["A learned potential took the relaxation's first steps, and DFT finished it. No distortion of lower symmetry was looked for, except any that an order of spins or orbitals brings, so the crystal may be unstable against one.", "The hull is built from a list of measured and predicted phases of these elements, in the same method. Most of those were relaxed by a learned potential and then loosely by DFT, which in a few left the potential's cell as it was.", "In our tests the cohesive energies of 22 transition metals missed by 0.4 eV per atom on average, and a compound carries its elements' errors in proportion.", "The states at the Fermi level are averaged over about 0.1 eV.", "r²SCAN puts the magnetic metals Cr, Fe and Co too low in energy beside many of their compounds, so one that has been made can seem unstable, most of all where that element is among its competing phases. In our tests, the formation energies of CoSb, Co₂P, Zr₂Co, HfCo₂, FeGe, FeSi and Cr₃Si lay about 0.1 to 0.2 eV per atom above measured ones, but those of Pt's alloys with Cr or Fe (CrPt₃, FePt, FePt₃ and Fe₃Pt) lay about as far below."], "structure": {"origin_choice": 2, "cell": {"a": 3.584, "c": 5.801}, "sites": [["Co", "2a", 0.75, 0.25, 0], ["Pd", "2c", 0.25, 0.25, 0.3808], ["P", "2c", 0.25, 0.25, 0.7806]], "relaxed_in": "r²SCAN", "before_relaxation": {"source": "a calculated one from the Materials Project", "space_group": "P4/nmm", "origin_choice": 2, "cell": {"a": 3.589, "c": 5.794}, "sites": [["Co", "2a", 0.75, 0.25, 0], ["Pd", "2c", 0.25, 0.25, 0.3807], ["P", "2c", 0.25, 0.25, 0.7808]]}}, "values": {"formation_energy_eV_per_atom": -0.55, "energy_above_hull_meV_per_atom": 0, "cohesive_energy_eV_per_atom": 4.62, "band_gap_eV": 0.0, "states_at_fermi_level_per_eV_per_atom": 0.23, "unenhanced_sommerfeld_coefficient_mJ_per_K2_per_mol_of_atoms": 0.54, "density_g_per_cm3": 8.75, "volume_Å3_per_atom": 12.42, "magnetic_order": "none", "dimensions_of_bonding": 3, "is_polar": false, "nearest_neighbours_Å": {"Co–P": 2.2, "Pd–P": 2.32}, "neighbours": {"Co": "4 P at 2.20 Å, 4 Co at 2.53 Å and 4 Pd at 2.84 Å [CoP₄ tetrahedron]", "Pd": "5 P (1 at 2.32 and 4 at 2.70 Å), 4 Co at 2.84 Å and 4 Pd at 2.89 Å", "P": "4 Co at 2.20 Å and 5 Pd (1 at 2.32 and 4 at 2.70 Å)"}, "lowest_mixture_of_other_formulas": [{"formula": "Pd3P", "space_group": "Pnma", "share_of_atoms": 0.444, "formation_energy_eV_per_atom": -0.509, "structure_is_from": "the Materials Project"}, {"formula": "Co2P", "space_group": "Fm-3m", "share_of_atoms": 0.333, "formation_energy_eV_per_atom": -0.455, "structure_is_by_analogy": true}, {"formula": "CoP", "space_group": "Pnma", "share_of_atoms": 0.222, "formation_energy_eV_per_atom": -0.505, "structure_is_from": "the Materials Project"}], "energy_above_that_mixture_meV_per_atom": -60}, "notes_on_the_results": {"notes": ["Through its 4 P, Co shares edges with 4 Co and 4 Pd, and corners with 4 Co (Co–P–Co 109°) and 12 Pd. Through its 5 P, Pd shares edges with 4 Co and 8 Pd, and corners with 12 Co and 4 Pd (Pd–P–Pd 139°).", "The formation energy is relative to ferromagnetic fcc Co (lower in r²SCAN than its usual form), fcc Pd (ferromagnetic in r²SCAN, unlike the real metal; the moments lower that metal by about 10 meV per Pd atom) and black P (measured enthalpies usually start from red P or else from white P, which lies higher).", "The Co₂P in the mixture lies 50 meV per atom below a measured form, which is in space group Pnma (COD 9009202).", "Learned potentials relaxed some other structures of this formula and put them higher, and DFT didn't calculate them. The nearest is in space group P-62m, and is estimated to lie about 125 meV per atom higher.", "The relaxed crystal is itself among the listed phases, one from the Materials Project, and the Materials Project or the COD lists a sample in its space group.", "No lower state came from starting with parallel or opposed spins. The first, coarse run had moments, which died in the relaxation.", "Its electrons could fill whole bands, but these overlap the next by at least 0.72 eV."]}, "run_times": {"relaxation_and_ground_state": ["r²SCAN single point, 11 runs: from 5 s (6 atoms, 400 k-points, light settings) to 21 s (12 atoms, 200 k-points, spin-polarised, light settings) on 4 vCPUs (AMD EPYC), summing to 2.2 min.", "r²SCAN relaxation, 2 runs (6 atoms, 512 k-points, spin-polarised, 5 steps): 9 to 10 s each on 16 vCPUs (AMD EPYC).", "r²SCAN single point with band energies, 3 runs (6 atoms, 576 k-points): from 7 s (bands at 16 k-points) to 15 s (bands at 260 k-points) on 4 vCPUs (AMD EPYC), summing to 31 s.", "r²SCAN single point with band energies (6 atoms, 576 k-points, bands at 854 k-points): 11 s on 16 vCPUs (AMD EPYC).", "Together these used 19 vCPU-minutes."]}}